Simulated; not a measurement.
{"formula": "Cs2CaMgSb2", "space_group": "P-4m2", "property": "relaxed structure and formation energy", "method": {"name": "r²SCAN+rVV10", "program": "dft"}, "notes": ["A learned potential took the relaxation's first steps, and DFT finished it. No distortion of lower symmetry was looked for, except any that an order of spins or orbitals brings, so the crystal may be unstable against one.", "The values with spin–orbit coupling rest on a further run, with no atom moved. All the others leave it out.", "The hull is built from a list of measured and predicted phases of these elements, in the same method. Most of those were relaxed by a learned potential and then loosely by DFT, which in a few left the potential's cell as it was.", "The formation energy is relative to bcc Cs, fcc Ca, hcp Mg and rhombohedral Sb.", "Our list of phases has no other structure of this formula, so none was compared.", "The gap in r²SCAN+rVV10 is typically 20 to 30% too narrow, by our tests.", "With spin–orbit coupling a gap in r²SCAN+rVV10 is usually too narrow, so it needn't be nearer the real one than the gap without."], "values": {"formation_energy_eV_per_atom": -0.887, "energy_above_hull_meV_per_atom": 7, "cohesive_energy_eV_per_atom": 2.75, "band_gap_eV": 1.58, "gap_is_direct": false, "least_direct_gap_eV": 1.67, "density_g_per_cm3": 4.07, "volume_Å3_per_atom": 39.03, "magnetic_order": "none", "formation_energy_with_spin_orbit_eV_per_atom": -0.888, "band_gap_with_spin_orbit_eV": 1.41, "least_direct_gap_with_spin_orbit_eV": 1.51, "dimensions_of_bonding": 3, "is_polar": false, "nearest_neighbours_Å": {"Ca–Sb": 3.06, "Mg–Sb": 3.06, "Cs–Sb": 3.96}, "neighbours": {"Cs": "5 Sb (4 at 3.96 and 1 at 3.99 Å), 2 Ca at 4.11 Å, 2 Mg at 4.11 Å and 4 Cs at 4.38 Å", "Ca": "4 Sb at 3.06 Å, 4 Mg at 3.64 Å and 4 Cs at 4.11 Å", "Mg": "4 Sb at 3.06 Å, 4 Ca at 3.64 Å and 4 Cs at 4.11 Å", "Sb": "2 Ca at 3.06 Å, 2 Mg at 3.06 Å and 5 Cs (4 at 3.96 and 1 at 3.99 Å)"}, "lowest_mixture_of_other_formulas": [{"formula": "CsCaSb", "space_group": "P4/nmm", "share_of_atoms": 0.5, "formation_energy_eV_per_atom": -1.031, "structure_is_by_analogy": true}, {"formula": "CsMgSb", "space_group": "P4/nmm", "share_of_atoms": 0.5, "formation_energy_eV_per_atom": -0.757, "structure_is_by_analogy": true}], "energy_above_that_mixture_meV_per_atom": 7}, "structure": {"cell": {"a": 5.147, "c": 8.84}, "sites": [["Cs", "2g", 0, 0.5, 0.3624], ["Ca", "1a", 0, 0, 0], ["Mg", "1b", 0.5, 0.5, 0], ["Sb", "2g", 0, 0.5, 0.8134]], "relaxed_in": "r²SCAN+rVV10", "before_relaxation": {"source": "a calculated one from the Open Quantum Materials Database", "space_group": "P-4m2", "cell": {"a": 5.196, "c": 8.998}, "sites": [["Cs", "2g", 0, 0.5, 0.3573], ["Ca", "1a", 0, 0, 0], ["Mg", "1b", 0.5, 0.5, 0], ["Sb", "2g", 0, 0.5, 0.8141]]}}, "notes_on_the_results": {"notes": ["No moments survive from a start with parallel spins.", "The band gap is indirect, from Z to Γ. The least direct gap lies at Γ."], "on_the_method": {"known_error": "On compounds with a large volume per atom in our tests, it missed measured formation enthalpies by 0.06 eV per atom and volumes by 1.7% on average. Its competing phases and elements may have used any of our builds. Put on one zero, their energies agreed within 0.13 meV per atom in nine of ten, but about one magnetic run in fifty ended in another state."}}, "run_times": {"relaxation_and_ground_state": ["The learned potential PET-MAD, first guess at the structure, which DFT may not use (6 atoms): 12 s on 4 vCPUs (AMD EPYC).", "r²SCAN+rVV10 single point, 2 runs (6 atoms): 9 s (36 k-points) and 14 s (75 k-points, spin-polarised) on 4 vCPUs (Intel Xeon).", "r²SCAN+rVV10 relaxation, 2 runs (6 atoms): 28 s (75 k-points, 6 steps) and 29 s (150 k-points, 3 steps) on 4 vCPUs (Intel Xeon).", "r²SCAN+rVV10 single point with band energies, 2 runs (6 atoms, 75 k-points): 13 s (bands at 12 k-points) and 24 s (bands at 46 k-points) on 4 vCPUs (Intel Xeon).", "r²SCAN+rVV10+SOC single point with band energies (6 atoms, 36 k-points, bands at 12 k-points): 29 s on 4 vCPUs (Intel Xeon).", "r²SCAN+rVV10+SOC single point with band energies (6 atoms, 36 k-points, with a search for the band edges over many further k-points): 15 s on 16 vCPUs (Intel Xeon).", "Together these used 15 vCPU-minutes."]}}